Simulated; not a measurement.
{"formula": "CuSiO3", "space_group": "R-3", "property": "phonon spectrum", "method": {"name": "harmonic phonons by finite displacements in r²SCAN", "program": "The DFT code for the forces and phonopy 4.13 for the interpolation, with our own scripts for the force constants and sums", "known_error": "In our tests of r²SCAN on magnetic insulators, mostly with a U, the highest optical frequency at Γ, without any longitudinal shift, was typically 1% from the measured one and at worst 35% (17 crystals), and the entropy, which lacks the spins' part, up to 22% too low (4)."}, "notes": ["The force constants are from frozen waves at 4 distinct wavevectors, on a superlattice that is at least 15 Å across.", "The LO–TO splitting is from Born charges and ε∞ found by perturbation theory with PBEsol+U, on the crystal as relaxed in PBEsol+U, with a U of 7 eV on Cu, so the longitudinal modes and the highest frequency are less sure than the rest.", "The optical frequencies at Γ are without the shift of the longitudinal modes.", "The sums over the modes are given whether or not the crystal survives to each temperature, and leave out anharmonicity, thermal expansion and the spins' part.", "An instability between the calculated wavevectors could be missed, as could a weak one to a uniform strain.", "The Debye temperature is that of a Debye spectrum with the same mean frequency, and can lie far from the usual one, which rests on the sound waves.", "The dispersion's lines are in the reciprocal axes of the conventional cell, and run from Γ up to the wave that doubles the primitive cell. A point with * is interpolated, which is least sure for the lowest branches, and can make a real mode imaginary. At ζ = 0 the longitudinal modes have their shift for that direction.", "Wavevectors q are in the reciprocal axes of the conventional cell. After ≡ comes the shortest equivalent one.", "The remaining notes are on the crystal's structure and ground state.", "r²SCAN can choose the wrong magnetic order, or give one to a crystal that really has none."], "caution": "The crystal's structure or ground state is in some doubt; see the notes after the results.", "values": {"has_imaginary_modes": false, "highest_frequency_cm-1": 1097, "optical_frequencies_at_gamma_cm-1": [87, 91, 95, 95, 118, 118, 122, 139, 139, 145, 177, 177, 178, 182, 193, 193, 208, 208, 211, 214, 214, 220, 220, 241, 242, 249, 249, 253, 288, 288, 296, 296, 304, 329, 329, 338, 364, 390, 390, 408, 410, 410, 412, 428, 450, 450, 458, 458, 462, 462, 480, 494, 541, 541, 548, 548, 555, 586, 586, 594, 594, 594, 611, 676, 701, 701, 775, 775, 816, 861, 894, 894, 902, 902, 911, 931, 932, 932, 980, 980, 995, 1006, 1039, 1039, 1053, 1055, 1055], "highest_longitudinal_frequency_at_gamma_cm-1": 1097, "frequencies_at_zone_boundary_cm-1": {"q = (0, 1/2, 1) ≡ (1/2, 1/2, 0)": [49, 62, 70, 92, 96, 110, 115, 122, 124, 135, 139, 140, 154, 159, 167, 167, 170, 177, 196, 198, 208, 211, 212, 216, 226, 232, 232, 245, 250, 256, 261, 271, 280, 285, 288, 306, 335, 338, 350, 358, 366, 389, 403, 403, 415, 418, 436, 440, 456, 459, 463, 469, 480, 486, 496, 515, 541, 550, 563, 570, 579, 588, 595, 604, 606, 614, 683, 694, 700, 761, 764, 828, 878, 893, 898, 909, 910, 918, 924, 925, 961, 976, 988, 994, 998, 1042, 1045, 1048, 1078, 1087], "q = (0, 0, 3/2) ≡ (0, 1, 1/2)": [50, 76, 76, 102, 102, 114, 125, 125, 126, 142, 142, 143, 148, 159, 159, 178, 178, 185, 185, 187, 189, 209, 212, 212, 225, 227, 227, 251, 255, 255, 268, 283, 284, 284, 300, 300, 335, 335, 342, 342, 355, 400, 402, 402, 414, 414, 417, 437, 456, 469, 469, 475, 475, 494, 528, 528, 528, 530, 530, 574, 590, 601, 601, 604, 604, 607, 686, 691, 691, 763, 763, 834, 873, 906, 908, 908, 914, 914, 929, 929, 931, 984, 984, 995, 1002, 1040, 1050, 1050, 1075, 1075], "q = (1/2, 0, 1/2)": [55, 68, 77, 87, 96, 109, 116, 117, 123, 129, 135, 135, 141, 149, 159, 167, 168, 178, 182, 196, 206, 215, 216, 221, 235, 238, 239, 246, 251, 257, 262, 274, 283, 283, 302, 306, 330, 332, 348, 352, 380, 385, 399, 401, 411, 434, 440, 444, 450, 451, 461, 466, 482, 484, 502, 503, 526, 556, 569, 574, 581, 587, 594, 596, 605, 607, 678, 698, 703, 765, 770, 830, 873, 891, 894, 904, 909, 919, 920, 932, 975, 976, 994, 997, 998, 1041, 1049, 1050, 1059, 1065]}, "dispersion_cm-1": {"(ζ, 0, 0)": {"ζ = 0": [0, 0, 0, 87, 91, 95, 95, 118, 118, 122, 139, 139, 145, 177, 177, 178, 182, 193, 193, 208, 208, 211, 214, 216, 220, 220, 241, 242, 249, 249, 253, 288, 290, 296, 296, 304, 329, 329, 338, 364, 390, 391, 408, 410, 412, 416, 428, 450, 457, 458, 458, 462, 462, 480, 494, 541, 541, 548, 555, 560, 586, 594, 594, 594, 607, 611, 676, 701, 701, 775, 775, 816, 861, 894, 894, 902, 911, 914, 931, 932, 965, 980, 980, 995, 1006, 1039, 1053, 1055, 1055, 1097], "ζ = 3/4*": [61, 67, 78, 87, 92, 99, 115, 125, 127, 132, 138, 143, 151, 152, 159, 161, 177, 183, 197, 200, 207, 209, 214, 220, 225, 232, 240, 246, 249, 254, 264, 275, 276, 281, 286, 303, 332, 342, 350, 358, 367, 388, 400, 408, 410, 426, 435, 438, 448, 462, 464, 475, 477, 486, 495, 517, 539, 549, 561, 573, 581, 588, 593, 605, 606, 614, 682, 696, 698, 762, 763, 828, 878, 898, 898, 906, 909, 918, 920, 925, 966, 979, 983, 995, 998, 1043, 1045, 1049, 1077, 1087], "ζ = 3/2": [49, 62, 70, 92, 96, 110, 115, 122, 124, 135, 139, 140, 154, 159, 167, 167, 170, 177, 196, 198, 208, 211, 212, 216, 226, 232, 232, 245, 250, 256, 261, 271, 280, 285, 288, 306, 335, 338, 350, 358, 366, 389, 403, 403, 415, 418, 436, 440, 456, 459, 463, 469, 480, 486, 496, 515, 541, 550, 563, 570, 579, 588, 595, 604, 606, 614, 683, 694, 700, 761, 764, 828, 878, 893, 898, 909, 910, 918, 924, 925, 961, 976, 988, 994, 998, 1042, 1045, 1048, 1078, 1087]}, "(ζ, ζ, 0)": {"ζ = 0": [0, 0, 0, 87, 91, 95, 95, 118, 118, 122, 139, 139, 145, 177, 177, 178, 182, 193, 193, 208, 208, 211, 214, 216, 220, 220, 241, 242, 249, 249, 253, 288, 290, 296, 296, 304, 329, 329, 338, 364, 390, 391, 408, 410, 412, 416, 428, 450, 457, 458, 458, 462, 462, 480, 494, 541, 541, 548, 555, 560, 586, 594, 594, 594, 607, 611, 676, 701, 701, 775, 775, 816, 861, 894, 894, 902, 911, 914, 931, 932, 965, 980, 980, 995, 1006, 1039, 1053, 1055, 1055, 1097], "ζ = 1/3*": [39, 55, 75, 87, 91, 97, 117, 119, 122, 134, 137, 139, 149, 155, 166, 169, 179, 192, 196, 199, 206, 209, 212, 218, 223, 233, 236, 244, 249, 254, 260, 273, 279, 290, 294, 306, 329, 335, 352, 355, 375, 392, 395, 409, 416, 418, 437, 440, 449, 462, 463, 467, 475, 486, 493, 525, 541, 549, 561, 565, 583, 589, 595, 602, 606, 614, 680, 697, 700, 764, 766, 826, 875, 893, 897, 907, 910, 917, 926, 928, 963, 977, 985, 995, 1001, 1041, 1045, 1051, 1073, 1091], "ζ = 1/2": [49, 62, 70, 92, 96, 110, 115, 122, 124, 135, 139, 140, 154, 159, 167, 167, 170, 177, 196, 198, 208, 211, 212, 216, 226, 232, 232, 245, 250, 256, 261, 271, 280, 285, 288, 306, 335, 338, 350, 358, 366, 389, 403, 403, 415, 418, 436, 440, 456, 459, 463, 469, 480, 486, 496, 515, 541, 550, 563, 570, 579, 588, 595, 604, 606, 614, 683, 694, 700, 761, 764, 828, 878, 893, 898, 909, 910, 918, 924, 925, 961, 976, 988, 994, 998, 1042, 1045, 1048, 1078, 1087]}, "(0, 0, ζ)": {"ζ = 0": [0, 0, 0, 87, 91, 95, 95, 118, 118, 122, 139, 139, 145, 177, 177, 178, 182, 193, 193, 208, 208, 211, 214, 214, 220, 220, 241, 247, 249, 249, 254, 288, 288, 296, 296, 304, 329, 329, 342, 364, 390, 390, 410, 410, 410, 412, 428, 450, 450, 458, 458, 462, 462, 484, 494, 541, 541, 548, 548, 572, 586, 586, 594, 594, 594, 613, 676, 701, 701, 775, 775, 831, 865, 894, 894, 902, 902, 911, 932, 932, 980, 980, 995, 1000, 1006, 1039, 1039, 1055, 1055, 1059], "ζ = 3/4*": [77, 77, 79, 94, 94, 95, 97, 97, 135, 135, 139, 141, 141, 144, 163, 166, 173, 173, 192, 201, 201, 214, 225, 225, 234, 241, 241, 253, 255, 255, 264, 264, 276, 276, 277, 322, 331, 331, 341, 370, 373, 373, 390, 418, 418, 427, 439, 439, 451, 463, 463, 465, 486, 486, 501, 501, 523, 553, 576, 576, 583, 583, 592, 599, 599, 614, 681, 700, 700, 763, 763, 829, 879, 895, 895, 906, 906, 910, 927, 927, 981, 981, 986, 991, 997, 1044, 1044, 1052, 1070, 1070], "ζ = 3/2": [50, 76, 76, 102, 102, 114, 125, 125, 126, 142, 142, 143, 148, 159, 159, 178, 178, 185, 185, 187, 189, 209, 212, 212, 225, 227, 227, 251, 255, 255, 268, 283, 284, 284, 300, 300, 335, 335, 342, 342, 355, 400, 402, 402, 414, 414, 417, 437, 456, 469, 469, 475, 475, 494, 528, 528, 528, 530, 530, 574, 590, 601, 601, 604, 604, 607, 686, 691, 691, 763, 763, 834, 873, 906, 908, 908, 914, 914, 929, 929, 931, 984, 984, 995, 1002, 1040, 1050, 1050, 1075, 1075]}}, "density_of_states": {"bin_width_cm-1": 100, "percent_of_modes": [6, 16, 17, 9, 13, 10, 5, 3, 4, 11, 6]}, "mean_frequency_cm-1": 475, "mean_frequency_by_element_cm-1": {"Cu": 219, "Si": 586, "O": 524}, "debye_temperature_of_the_mean_frequency_K": 912, "widest_gap_cm-1": 61, "branch_groups": [{"branches": 66, "range_cm-1": [0, 615], "kinetic_energy_percent": {"O": 58, "Cu": 27, "Si": 15}}, {"branches": 3, "range_cm-1": [676, 703], "kinetic_energy_percent": {"O": 63, "Si": 35}}, {"branches": 2, "range_cm-1": [761, 775], "kinetic_energy_percent": {"O": 51, "Si": 48}}, {"branches": 1, "range_cm-1": [816, 834], "kinetic_energy_percent": {"Si": 69, "O": 31}}, {"branches": 1, "range_cm-1": [861, 880], "kinetic_energy_percent": {"O": 82, "Si": 17}}, {"branches": 12, "range_cm-1": [891, 1007], "kinetic_energy_percent": {"O": 66, "Si": 34}}, {"branches": 5, "range_cm-1": [1039, 1097], "kinetic_energy_percent": {"O": 77, "Si": 23}}], "zero_point_energy_meV_per_atom": 88.4, "vibrational_free_energy_meV_per_atom": {"50 K": 88, "100 K": 87, "200 K": 80, "298 K": 66, "600 K": -7, "1000 K": -156}, "vibrational_entropy_J_per_K_mol_atoms": {"50 K": 1.0, "100 K": 3.9, "200 K": 10.3, "298 K": 16.1, "600 K": 29.6, "1000 K": 41.3}, "isochoric_heat_capacity_J_per_K_mol_atoms": {"50 K": 2.3, "100 K": 6.4, "200 K": 12.5, "298 K": 16.4, "600 K": 21.8, "1000 K": 23.7}, "isochoric_specific_heat_at_298_K_J_per_g_K": 0.588, "mean_on_site_force_constant_N_per_m": {"Cu": 247, "Si": 728, "O": 342}, "rms_displacement_along_one_axis_at_298_K_Å": {"Cu": 0.082, "Si": 0.073, "O": 0.094}, "rms_displacement_along_one_axis_at_0_K_Å": {"Cu": 0.041, "Si": 0.042, "O": 0.057}, "rms_displacement_by_axis_at_298_K_Å": {"Cu": {"c": 0.077, "perpendicular to c": 0.085}, "Si": {"c": 0.074, "perpendicular to c": 0.073}, "O": {"c": 0.09, "perpendicular to c": 0.096}}}, "structure": {"cell": {"a": 14.459, "c": 7.736}, "sites": [["Cu", "18f", 0.0102, 0.4089, 0.4448], ["Si", "18f", 0.0423, 0.825, 0.5372], ["O", "18f", 0.0166, 0.7173, 0.4304], ["O", "18f", 0.0573, 0.5543, 0.375], ["O", "18f", 0.0707, 0.1817, 0.4155]], "relaxed_in": "r²SCAN", "starting_structure": "a measured one from the Crystallography Open Database"}, "ground_state": {"method": "r²SCAN", "program": "dft", "energy_above_hull_meV_per_atom": 50, "magnetic_order": "antiferromagnetic"}, "notes_on_the_results": {"notes": ["The zone's boundary is listed only where a wave doubles the cell. The softest mode there has 47% of its kinetic energy on Cu, 36% on O and 17% on Si.", "The forces are those of its calculated antiferromagnetic order at 0 K.", "The remaining notes are on the crystal's structure and ground state.", "Without a U, the gap in r²SCAN of a compound with moments on an open d shell can be several times too narrow."]}, "run_times": {"this_property": ["r²SCAN single point, 138 runs (spin-polarised): from 36 s (60 atoms, 32 k-points) to 4.8 min (120 atoms, 16 k-points) on 16 vCPUs, summing to 4.9 h.", "PBEsol+U single point, 3 runs (60 atoms, spin-polarised): from 17 s (3×3×3 k-mesh) to 32 s (54 k-points) on 16 vCPUs (AMD EPYC), summing to 68 s.", "PBEsol+U search for the lowest filling of the orbitals (60 atoms, 4 k-points, spin-polarised, light settings): 29 s on 4 vCPUs (AMD EPYC).", "PBEsol+U relaxation (60 atoms, 3×3×3 k-mesh, spin-polarised, 6 steps): 34 s on 16 vCPUs (AMD EPYC).", "PBEsol+U single point with band energies, 2 runs (60 atoms, 54 k-points, spin-polarised): 35 s (bands at 6 k-points) and 91 s (bands at 39 k-points) on 16 vCPUs (AMD EPYC).", "PBEsol+U DFPT permittivity and Born charges with their ground state (60 atoms, 3×3×3 k-mesh, 4×4×4 k-mesh for the field's response in a reduced basis, spin-polarised): 17 min on 32 vCPUs (AMD EPYC).", "phonopy, phonon spectrum and thermal properties from given force constants (30 atoms): 18 s on 4 vCPUs (Intel Xeon).", "phonopy, phonon density of states from given force constants (30 atoms): 3 s on 4 vCPUs (Intel Xeon).", "phonopy, phonon dispersion from given force constants (30 atoms): 2 s on 4 vCPUs (Intel Xeon).", "Together these used 89 vCPU-hours."]}}